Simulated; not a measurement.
{"material": "Sr₀.₅Pb₀.₅HfO₃/BiScO₃ on SrSn₀.₇₅Ti₀.₂₅O₃(001)", "family": "junctions of perovskite oxides", "design": {"substrate": "SrSn0.75Ti0.25O3", "face": "001", "first": "Sr0.5Pb0.5HfO3", "second": "BiScO3"}, "junction": "Sr₀.₅Pb₀.₅HfO₃/BiScO₃ on SrSn₀.₇₅Ti₀.₂₅O₃(001)", "structure": "perovskite", "substrate": "SrSn₀.₇₅Ti₀.₂₅O₃", "face": "(001)", "method": {"program": "dft", "version": "0.2.0 for most permittivities and relaxations of superlattices", "settings": "PAW at 520 eV. Each layer is relaxed in r²SCAN as a strained bulk crystal. Its band edges are those of a dielectric-dependent hybrid, which is PBE0 with its share of exact exchange set once to the inverse of the layer's electronic permittivity in r²SCAN. r²SCAN adds the shifts from a finer k-mesh and from spin–orbit coupling. The potentials at the atoms of an r²SCAN superlattice line up the two layers, whose middles are held while the interfaces relax, and the barriers are the mean of its two interfaces'."}, "check_against_measurements": {"summary": "The barrier for holes was compared with five measured junctions (Schafranek et al., 2011; Treske et al., 2015; Baniecki et al., 2017; Kim et al., 2019; Hoffmann et al., 2026), which are too few for a verdict. Two of the five are photoemission values that their authors think 0.3 and 0.4 eV too small, and two more junctions were left out since laboratories disagree. Its mean error was 0.58 eV in a value, more than the measured values' mean size of 0.34 eV, and 0.43 eV in a change between two junctions, which beats predicting no change (0.73 eV) only through one of the five. Two barriers calculated as 1.1 eV were measured as 0.16 and 0.30 eV, and one calculated as −0.54 eV as 0.15 eV. HSE06, which hadn't been chosen beforehand, did better on the same five, with 0.37 eV in a value and 0.16 eV in a change. The barrier for electrons did worse than predicting no change, with a mean error of 1.2 eV on six junctions, whose values were derived from valence offsets and gaps, or from tunnelling fits that their authors call underestimates (Kim et al., 2017 and 2019; Cho et al., 2021). Alloys and the gaps are unchecked.", "properties": {"barrier for holes": {"bar": "missed, with too few cases, an error in a change of 0.43 eV, against a bar of 0.35 and 0.73 for predicting no change, and an error in a value of 0.58 eV, against a bar of 0.17", "least_change_taken_as_resolved": "0.75 eV"}}, "failed": {"barrier for electrons": "an error in a change of 0.83 eV, against a bar of 0.13 and 0.27 for predicting no change"}}, "warnings": "An alloy is one small ordered cell, the interfaces are undoped, and the atoms don't vibrate. Whether a layer could be grown, or would relax its strain, separate or take another structure, is untested. Each bulk layer keeps a centre of inversion, so a ferroelectric is calculated unpolarised. The superlattice's free planes can polarise. In five junctions with a titanate, barring their moves in the plane changed the r²SCAN line-up by up to 0.05 eV. Relaxed in the DFT code's r²SCAN, eleven alloys' lattice constants lay from 0.1% below to 0.8% above the interpolated ones, so an alloy's strains can be out by that much. Two B cations in equal amounts are in rock-salt order, whose gap may be far from a random alloy's. The layers share an AO plane at one interface and a BO₂ plane at the other, and the barriers are the mean of the two. Those planes leave no charge even where the cations' valences differ, so any electron gas is left out.", "definitions": "The barrier for electrons is the second layer's conduction edge less the first's, and that for holes is the first's valence edge less the second's. Of the four methods, the last is the result, and the only one that the check against measurements speaks of. The substrate only sets the lattice in the plane. Strain is positive under tension, against a lattice that in an alloy is interpolated linearly between calculated ones.", "barriers_from_the_first_layer_into_the_second_eV": {"r²SCAN": {"electrons": -0.647, "holes": 0.21}, "HSE06": {"electrons": -0.642, "holes": 0.217}, "dielectric-dependent hybrid": {"electrons": -0.766, "holes": 0.063}, "that hybrid with spin–orbit coupling": {"electrons": -0.683, "holes": 0.099}}, "calculated_alignment": "between straddling and staggered, as one barrier is under 0.1 eV", "layers": [{"material": "Sr₀.₅Pb₀.₅HfO₃", "is_an_ordered_model_of_an_alloy": true, "strains_along_the_cell_vectors_in_the_plane_percent": [-2.14, -2.14], "principal_strains_in_the_plane_percent": [-2.14, -2.14], "strain_along_the_growth_percent": 1.81, "mean_bonds_A": {"Hf–O": 2.073}, "mean_B_O_B_angles_degrees": {"in the plane": 155.0, "across the plane": 163.0}, "electronic_permittivity_r2scan": 4.89, "share_of_exact_exchange": 0.205, "orbitals_of_the_edges_r2scan": {"valence": {"O 2p": 0.748, "Pb 6s": 0.244}, "conduction": {"O 2s": 0.009, "O 2p": 0.018, "Hf 5d": 0.916, "Pb 6p": 0.055}}, "gap_eV": {"r²SCAN": 3.698, "HSE06": 4.322, "dielectric-dependent hybrid": 4.701, "that hybrid with spin–orbit coupling": 4.088}, "structure_before_relaxing_A": {"symbols": ["O", "O", "O", "O", "O", "O", "O", "O", "O", "O", "O", "O", "Hf", "Hf", "Hf", "Hf", "Sr", "Pb", "Sr", "Pb"], "cell": [[5.673, 0.0, 0.0], [0.0, 5.673, 0.0], [0.0, 0.0, 8.305049]], "positions": [[1.276425, 1.560075, -0.207631], [4.112925, 1.276425, 0.207631], [1.560075, 4.396575, -0.207631], [4.396575, 4.112925, 0.207631], [0.283643, 0.0, 2.076262], [2.552857, 2.8365, 2.076262], [1.276425, 1.560075, 4.360156], [4.112925, 1.276425, 3.944894], [1.560075, 4.396575, 4.360156], [4.396575, 4.112925, 3.944894], [-0.283643, 0.0, 6.228787], [3.120143, 2.8365, 6.228787], [0.0, 0.0, 0.0], [2.8365, 2.8365, 0.0], [0.0, 0.0, 4.152525], [2.8365, 2.8365, 4.152525], [2.8365, 0.0, 2.076262], [0.0, 2.8365, 2.076262], [2.8365, 0.0, 6.228787], [0.0, 2.8365, 6.228787]]}, "structure_after_relaxing_A": {"symbols": ["O", "O", "O", "O", "O", "O", "O", "O", "O", "O", "O", "O", "Hf", "Hf", "Hf", "Hf", "Sr", "Pb", "Sr", "Pb"], "cell": [[5.673, 0.0, 0.0], [0.0, 5.673, 0.0], [0.0, 0.0, 8.346523]], "positions": [[1.17424, 1.663283, 8.062762], [3.967542, 1.133003, 0.17481], [1.705458, 4.539997, 8.171713], [4.49876, 4.009717, 0.28376], [0.299178, 0.090158, 2.086631], [2.524185, 2.847555, 2.086631], [1.17424, 1.663283, 4.457022], [3.967542, 1.133003, 3.998451], [1.705458, 4.539997, 4.348071], [4.49876, 4.009717, 3.889501], [5.373822, -0.090158, 6.259892], [3.148815, 2.825445, 6.259892], [0.0, -0.0, -0.0], [2.8365, 2.8365, -0.0], [0.0, 0.0, 4.173261], [2.8365, 2.8365, 4.173261], [2.862758, -0.124601, 2.086631], [0.018403, 2.7396, 2.086631], [2.810242, 0.124601, 6.259892], [-0.018403, 2.9334, 6.259892]]}}, {"material": "BiScO₃", "is_an_ordered_model_of_an_alloy": false, "strains_along_the_cell_vectors_in_the_plane_percent": [-0.42, -0.42], "principal_strains_in_the_plane_percent": [-0.42, -0.42], "strain_along_the_growth_percent": 0.21, "mean_bonds_A": {"Sc–O": 2.117}, "mean_B_O_B_angles_degrees": {"in the plane": 143.5, "across the plane": 143.3}, "electronic_permittivity_r2scan": 6.05, "share_of_exact_exchange": 0.165, "orbitals_of_the_edges_r2scan": {"valence": {"O 2p": 0.787, "Sc 4s": 0.006, "Sc 3d": 0.021, "Bi 6s": 0.158, "Bi 6p": 0.023}, "conduction": {"O 2s": 0.133, "O 2p": 0.116, "Sc 3s": 0.006, "Sc 4s": 0.013, "Sc 3d": 0.211, "Bi 6p": 0.52}}, "gap_eV": {"r²SCAN": 3.261, "HSE06": 3.896, "dielectric-dependent hybrid": 3.998, "that hybrid with spin–orbit coupling": 3.504}, "structure_before_relaxing_A": {"symbols": ["O", "O", "O", "O", "O", "O", "O", "O", "O", "O", "O", "O", "Sc", "Sc", "Sc", "Sc", "Bi", "Bi", "Bi", "Bi"], "cell": [[5.673, 0.0, 0.0], [0.0, 5.673, 0.0], [0.0, 0.0, 8.077434]], "positions": [[1.276425, 1.560075, -0.20193], [4.112925, 1.276425, 0.20193], [1.560075, 4.396575, -0.20193], [4.396575, 4.112925, 0.20193], [0.283658, 0.0, 2.019359], [2.552842, 2.8365, 2.019359], [1.276425, 1.560075, 4.240647], [4.112925, 1.276425, 3.836787], [1.560075, 4.396575, 4.240647], [4.396575, 4.112925, 3.836787], [-0.283658, 0.0, 6.058076], [3.120158, 2.8365, 6.058076], [0.0, 0.0, 0.0], [2.8365, 2.8365, 0.0], [0.0, 0.0, 4.038717], [2.8365, 2.8365, 4.038717], [2.8365, 0.0, 2.019359], [0.0, 2.8365, 2.019359], [2.8365, 0.0, 6.058076], [0.0, 2.8365, 6.058076]]}, "structure_after_relaxing_A": {"symbols": ["O", "O", "O", "O", "O", "O", "O", "O", "O", "O", "O", "O", "Sc", "Sc", "Sc", "Sc", "Bi", "Bi", "Bi", "Bi"], "cell": [[5.673, 0.0, 0.0], [0.0, 5.673, 0.0], [0.0, 0.0, 8.073784]], "positions": [[1.065173, 1.749708, 7.6235], [3.901673, 1.086792, 0.450284], [1.771327, 4.586208, 7.6235], [4.607827, 3.923292, 0.450284], [0.646894, 0.172047, 2.018446], [2.189606, 3.008547, 2.018446], [1.065173, 1.749708, 4.487176], [3.901673, 1.086792, 3.586608], [1.771327, 4.586208, 4.487176], [4.607827, 3.923292, 3.586608], [5.026106, -0.172047, 6.055338], [3.483394, 2.664453, 6.055338], [0.0, -0.0, -0.0], [2.8365, 2.8365, -0.0], [0.0, -0.0, 4.036892], [2.8365, 2.8365, 4.036892], [2.882367, -0.201681, 2.018446], [-0.045867, 2.634819, 2.018446], [2.790633, 0.201681, 6.055338], [0.045867, 3.038181, 6.055338]]}}], "superlattice": {"thicknesses_A": {"BiScO₃": 22.2, "Sr₀.₅Pb₀.₅HfO₃": 27.1}, "atoms_held": [1, 3, 6, 8, 11, 14, 17, 20, 23, 26, 29, 31, 34, 36, 39, 42, 45, 48, 51, 53, 56, 59, 63, 66, 70, 73, 76, 79, 82, 85, 89, 92, 95, 98, 102, 105, 108, 111, 115, 118], "structure_before_relaxing_A": {"symbols": ["O", "O", "O", "O", "O", "O", "O", "O", "O", "O", "O", "O", "O", "O", "O", "O", "O", "O", "O", "O", "O", "O", "O", "O", "O", "O", "O", "O", "O", "O", "O", "O", "O", "Sc", "Sc", "Sc", "Sc", "Sc", "Sc", "Sc", "Sc", "Sc", "Sc", "Sc", "Bi", "Bi", "Bi", "Bi", "Bi", "Bi", "Bi", "Bi", "Bi", "Bi", "Bi", "O", "O", "O", "O", "O", "O", "O", "O", "O", "O", "O", "O", "O", "O", "O", "O", "O", "O", "O", "O", "O", "O", "O", "O", "O", "O", "O", "O", "O", "O", "O", "O", "O", "O", "O", "O", "O", "O", "O", "Hf", "Hf", "Hf", "Hf", "Hf", "Hf", "Hf", "Hf", "Hf", "Hf", "Hf", "Hf", "Hf", "Sr", "Sr", "Sr", "Pb", "Pb", "Pb", "Sr", "Sr", "Sr", "Sr", "Pb", "Pb", "Pb"], "cell": [[5.673, 0.0, 0.0], [0.0, 5.673, 0.0], [0.0, 0.0, 49.329106]], "positions": [[1.065173, 1.749708, 48.878822], [1.065173, 1.749708, 7.6235], [1.065173, 1.749708, 15.697284], [3.901673, 1.086792, 8.524068], [3.901673, 1.086792, 16.597852], [1.771327, 4.586208, 48.878822], [1.771327, 4.586208, 7.6235], [1.771327, 4.586208, 15.697284], [4.607827, 3.923292, 8.524068], [4.607827, 3.923292, 16.597852], [0.646894, 0.172047, 2.018446], [0.646894, 0.172047, 10.09223], [0.646894, 0.172047, 18.166014], [2.189606, 3.008547, 2.018446], [2.189606, 3.008547, 10.09223], [2.189606, 3.008547, 18.166014], [1.065173, 1.749708, 4.487176], [1.065173, 1.749708, 12.56096], [1.065173, 1.749708, 20.634744], [3.901673, 1.086792, 3.586608], [3.901673, 1.086792, 11.660392], [3.901673, 1.086792, 19.734176], [1.771327, 4.586208, 4.487176], [1.771327, 4.586208, 12.56096], [1.771327, 4.586208, 20.634744], [4.607827, 3.923292, 3.586608], [4.607827, 3.923292, 11.660392], [4.607827, 3.923292, 19.734176], [5.026106, 5.500953, 6.055338], [5.026106, 5.500953, 14.129122], [3.483394, 2.664453, 6.055338], [3.483394, 2.664453, 14.129122], [3.483394, 2.664453, 22.202906], [-0.0, -0.0, -0.0], [-0.0, -0.0, 8.073784], [-0.0, -0.0, 16.147568], [2.8365, 2.8365, 8.073784], [2.8365, 2.8365, 16.147568], [-0.0, -0.0, 4.036892], [-0.0, -0.0, 12.110676], [-0.0, -0.0, 20.18446], [2.8365, 2.8365, 4.036892], [2.8365, 2.8365, 12.110676], [2.8365, 2.8365, 20.18446], [2.882367, 5.471319, 2.018446], [2.882367, 5.471319, 10.09223], [2.882367, 5.471319, 18.166014], [5.627133, 2.634819, 2.018446], [5.627133, 2.634819, 10.09223], [5.627133, 2.634819, 18.166014], [2.790633, 0.201681, 6.055338], [2.790633, 0.201681, 14.129122], [0.045867, 3.038181, 6.055338], [0.045867, 3.038181, 14.129122], [0.045867, 3.038181, 22.202906], [1.17424, 1.663283, 24.005776], [1.17424, 1.663283, 32.352299], [1.17424, 1.663283, 40.698822], [3.967542, 1.133003, 24.464347], [3.967542, 1.133003, 32.81087], [3.967542, 1.133003, 41.157393], [3.967542, 1.133003, 0.17481], [1.705458, 4.539997, 24.114727], [1.705458, 4.539997, 32.46125], [1.705458, 4.539997, 40.807773], [4.49876, 4.009717, 24.573297], [4.49876, 4.009717, 32.91982], [4.49876, 4.009717, 41.266343], [4.49876, 4.009717, 0.28376], [0.299178, 0.090158, 26.376168], [0.299178, 0.090158, 34.722691], [0.299178, 0.090158, 43.069214], [2.524185, 2.847555, 26.376168], [2.524185, 2.847555, 34.722691], [2.524185, 2.847555, 43.069214], [1.17424, 1.663283, 28.746559], [1.17424, 1.663283, 37.093082], [1.17424, 1.663283, 45.439605], [3.967542, 1.133003, 28.287988], [3.967542, 1.133003, 36.634511], [3.967542, 1.133003, 44.981034], [1.705458, 4.539997, 28.637608], [1.705458, 4.539997, 36.984131], [1.705458, 4.539997, 45.330654], [4.49876, 4.009717, 28.179038], [4.49876, 4.009717, 36.525561], [4.49876, 4.009717, 44.872084], [5.373822, 5.582842, 22.202906], [5.373822, 5.582842, 30.549429], [5.373822, 5.582842, 38.895952], [5.373822, 5.582842, 47.242475], [3.148815, 2.825445, 30.549429], [3.148815, 2.825445, 38.895952], [3.148815, 2.825445, 47.242475], [-0.0, -0.0, 24.289537], [-0.0, -0.0, 32.63606], [-0.0, -0.0, 40.982583], [2.8365, 2.8365, 24.289537], [2.8365, 2.8365, 32.63606], [2.8365, 2.8365, 40.982583], [2.8365, 2.8365, 0.0], [-0.0, -0.0, 28.462798], [-0.0, -0.0, 36.809321], [-0.0, -0.0, 45.155844], [2.8365, 2.8365, 28.462798], [2.8365, 2.8365, 36.809321], [2.8365, 2.8365, 45.155844], [2.862758, 5.548399, 26.376168], [2.862758, 5.548399, 34.722691], [2.862758, 5.548399, 43.069214], [0.018403, 2.7396, 26.376168], [0.018403, 2.7396, 34.722691], [0.018403, 2.7396, 43.069214], [2.810242, 0.124601, 22.202906], [2.810242, 0.124601, 30.549429], [2.810242, 0.124601, 38.895952], [2.810242, 0.124601, 47.242475], [5.654597, 2.9334, 30.549429], [5.654597, 2.9334, 38.895952], [5.654597, 2.9334, 47.242475]]}, "structure_after_relaxing_A": {"symbols": ["O", "O", "O", "O", "O", "O", "O", "O", "O", "O", "O", "O", "O", "O", "O", "O", "O", "O", "O", "O", "O", "O", "O", "O", "O", "O", "O", "O", "O", "O", "O", "O", "O", "Sc", "Sc", "Sc", "Sc", "Sc", "Sc", "Sc", "Sc", "Sc", "Sc", "Sc", "Bi", "Bi", "Bi", "Bi", "Bi", "Bi", "Bi", "Bi", "Bi", "Bi", "Bi", "O", "O", "O", "O", "O", "O", "O", "O", "O", "O", "O", "O", "O", "O", "O", "O", "O", "O", "O", "O", "O", "O", "O", "O", "O", "O", "O", "O", "O", "O", "O", "O", "O", "O", "O", "O", "O", "O", "O", "Hf", "Hf", "Hf", "Hf", "Hf", "Hf", "Hf", "Hf", "Hf", "Hf", "Hf", "Hf", "Hf", "Sr", "Sr", "Sr", "Pb", "Pb", "Pb", "Sr", "Sr", "Sr", "Sr", "Pb", "Pb", "Pb"], "cell": [[5.673, 0.0, 0.0], [0.0, 5.673, 0.0], [0.0, 0.0, 49.329106]], "positions": [[1.127817, 1.719066, 49.025742], [1.065173, 1.749708, 7.6235], [1.05087, 1.757564, 15.708076], [3.901673, 1.086792, 8.524068], [3.888879, 1.079547, 16.609042], [1.793416, 4.599105, 49.084896], [1.771327, 4.586208, 7.6235], [1.761928, 4.586109, 15.692256], [4.607827, 3.923292, 8.524068], [4.607432, 3.926778, 16.616562], [0.624154, 0.199333, 2.036998], [0.646894, 0.172047, 10.09223], [0.636941, 0.224229, 18.15075], [2.233763, 2.983874, 2.025775], [2.189606, 3.008547, 10.09223], [2.204245, 2.962047, 18.148854], [1.066534, 1.757261, 4.465457], [1.065173, 1.749708, 12.56096], [1.059035, 1.742683, 20.574934], [3.945867, 1.117841, 3.546576], [3.901673, 1.086792, 11.660392], [3.878196, 1.052933, 19.764962], [1.78193, 4.589181, 4.484588], [1.771327, 4.586208, 12.56096], [1.66614, 4.508359, 20.542354], [4.623564, 3.911083, 3.612712], [4.607827, 3.923292, 11.660392], [4.655318, 3.843586, 19.940846], [5.021163, 5.502171, 6.059439], [5.026106, 5.500953, 14.129122], [3.486445, 2.661099, 6.060087], [3.483394, 2.664453, 14.129122], [3.379134, 2.756392, 22.234919], [0.030316, -0.03426, -0.047071], [0.0, 0.0, 8.073784], [-0.012687, -0.007392, 16.136472], [2.8365, 2.8365, 8.073784], [2.846934, 2.848029, 16.148547], [-0.008633, -0.011713, 4.038523], [0.0, 0.0, 12.110676], [0.024693, 0.020558, 20.196417], [2.860237, 2.840212, 4.046667], [2.8365, 2.8365, 12.110676], [2.779607, 2.839264, 20.190333], [2.848129, 5.481496, 1.969403], [2.882367, 5.471319, 10.09223], [2.863987, 5.508929, 18.183525], [5.629567, 2.574204, 2.04207], [5.627133, 2.634819, 10.09223], [5.668451, 2.60141, 18.187051], [2.784578, 0.195606, 6.061908], [2.790633, 0.201681, 14.129122], [0.047229, 3.035873, 6.040865], [0.045867, 3.038181, 14.129122], [-0.05767, 3.162474, 22.015126], [1.202646, 1.657233, 23.888174], [1.17424, 1.663283, 32.352299], [1.170946, 1.665159, 40.701725], [3.986813, 1.160157, 24.559892], [3.967542, 1.133003, 32.81087], [3.968572, 1.1376, 41.162234], [3.933596, 1.12835, 0.403959], [1.680508, 4.520314, 24.06232], [1.705458, 4.539997, 32.46125], [1.704494, 4.541093, 40.802157], [4.480126, 4.046438, 24.624355], [4.49876, 4.009717, 32.91982], [4.492715, 4.012525, 41.271108], [4.544689, 3.942974, 0.435418], [0.347519, 0.06293, 26.380289], [0.299178, 0.090158, 34.722691], [0.30877, 0.09758, 43.068921], [2.511964, 2.864706, 26.375666], [2.524185, 2.847555, 34.722691], [2.507344, 2.852029, 43.06699], [1.196623, 1.649997, 28.77134], [1.17424, 1.663283, 37.093082], [1.184986, 1.653355, 45.453173], [3.986616, 1.147268, 28.276483], [3.967542, 1.133003, 36.634511], [3.974863, 1.152448, 44.936905], [1.70375, 4.53274, 28.660737], [1.705458, 4.539997, 36.984131], [1.688486, 4.526529, 45.351809], [4.494909, 4.022778, 28.160705], [4.49876, 4.009717, 36.525561], [4.46878, 4.032189, 44.850908], [5.254496, 5.475304, 22.248353], [5.369334, 5.578246, 30.549717], [5.373822, 5.582842, 38.895952], [5.315892, 5.645338, 47.231997], [3.160051, 2.827929, 30.550655], [3.148815, 2.825445, 38.895952], [3.174356, 2.769808, 47.25237], [0.001674, 0.042775, 24.307699], [0.0, 0.0, 32.63606], [6e-06, -0.002427, 40.988044], [2.838747, 2.845756, 24.297772], [2.8365, 2.8365, 32.63606], [2.83309, 2.837118, 40.978138], [2.800296, 2.847964, -0.032241], [0.011825, 0.010508, 28.461336], [0.0, 0.0, 36.809321], [-0.014127, -0.007489, 45.173469], [2.832827, 2.837121, 28.461571], [2.8365, 2.8365, 36.809321], [2.83675, 2.83814, 45.136693], [2.87658, 5.539509, 26.392327], [2.862758, 5.548399, 34.722691], [2.859447, 5.545018, 43.062099], [-0.022252, 2.798852, 26.36327], [0.018403, 2.7396, 34.722691], [0.007994, 2.721879, 43.063385], [2.778579, 0.203497, 22.234925], [2.812487, 0.128564, 30.551231], [2.810242, 0.124601, 38.895952], [2.801523, 0.146861, 47.198636], [5.656916, 2.94157, 30.550836], [5.654597, 2.9334, 38.895952], [5.683379, 2.882019, 47.238257]]}}, "run_times": ["r²SCAN relaxation of a strained layer in the DFT code, 4 runs (20 atoms): 75 to 136 s each on 16 vCPUs (Intel Xeon).", "r²SCAN bands and permittivity of a strained layer in the DFT code, 2 runs (20 atoms): 104 to 234 s each on 16 vCPUs (Intel Xeon).", "r²SCAN, HSE06, dielectric-dependent hybrid and spin–orbit levels of a strained layer in the DFT code, 2 runs (20 atoms): 222 to 345 s each on 16 vCPUs (Intel Xeon).", "r²SCAN relaxation of the superlattice (120 atoms): 432 s on 16 vCPUs (Intel Xeon)."]}